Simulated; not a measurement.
{"material": "amorphous In₇₀Si₃₀ oxide", "family": "amorphous oxide semiconductors", "design": {"base": "In", "second": "Si", "second_percent": 30, "third": null, "third_percent": 0, "fourth": null, "fourth_percent": 0}, "nominal_atomic_percent": {"In": 26.42, "O": 62.26, "Si": 11.32}, "method": "One cell of this glass, which learned potentials quenched from the melt and DFT then relaxed. One cell's values scatter about the glass's. Springs kept the hot anions from pairing. So fast a quench leaves more disorder than a real glass has, and the composition may really crystallise or unmix. VASP then calculated the cells in r²SCAN+rVV10 at one k-point, without spin. A cell counts as relaxed if no force is over 0.15 eV/Å. A learned potential proposes how the ions follow a strain or a field, and directions in which it slides are pinned. That can leave one cell's modulus a fifth too high. The moduli are Voigt's averages, an upper bound. Neighbours are counted within 1.32 times the cation's usual distance to its three nearest anions, and their means are over the cations. The mean bond length averages each kind of bond's median. The formation energy is from the elements' crystals and molecules, whose runs had their own cutoff and k-meshes, with no correction. The electrons' responses are plain r²SCAN's. ε∞ is from our DFT code, by perturbation theory on a 3×3×3 mesh, with the cells as VASP had relaxed them. The ions' part of κ is VASP's, with Born charges from a finite field at one k-point. The spectrum is VASP's, of independent electrons on a 3×3×3 mesh, with the empty bands raised by HSE06's shift. Tauc's line is fitted where α is 30,000 to 200,000 per cm, and no gap is given where it ends well below the cells' lowest transitions. The index is at 633 nm, from our DFT code's ε∞, with that spectrum's dispersion.", "check_against_measurements": {"summary": "Against measurements on dense films and bulk glasses of oxides and oxynitrides, this method's mean error, and its root-mean-square error in a change, were: density 1% low and 5% (45 cases); Young's modulus 18% low and 21% (29 cases); index 1% high and 3% (34 cases); dielectric constant κ 3% low and 37% (76 cases); Tauc gap 13% low and 23% (31 cases, and 1 with no value). Over amorphous materials of all sorts, they were 1% high and 2% for 50 bond lengths, and 1% high and 13% for 53 coordination numbers. No formation energy or thermal conductivity was compared. Those cases had ε∞ from VASP's finite field at one k-point, so the index and κ with our DFT code's ε∞ haven't been compared with measurements.", "properties": {"density": {"bar": "met", "least_change_taken_as_resolved": "12%"}, "Young's modulus": {"bar": "missed, with an error in a change of 21% (23% among films), against a bar of 11% and 64% for predicting no change", "least_change_taken_as_resolved": "26%"}, "refractive index": {"bar": "missed, with an error in a change of 4.1% among films, against a bar of 3.5% and 19% for predicting no change", "least_change_taken_as_resolved": "7%"}, "dielectric constant κ": {"bar": "missed, with an error in a change of 37% (45% among films), against a bar of 15% and 90% for predicting no change", "least_change_taken_as_resolved": "57%"}, "mean bond length": {"bar": "missed, with an error in a change of 2.7% among films, against a bar of 2% and 22% for predicting no change", "least_change_taken_as_resolved": "4%"}, "mean coordination number": {"bar": "missed, with an error in a change of 13% (15% among films), against a bar of 10% and 69% for predicting no change", "least_change_taken_as_resolved": "17%"}}}, "atoms_in_the_cell": {"In": 26, "O": 61, "Si": 11}, "density_g_per_cm3": 5.716, "youngs_modulus_gpa": 99.276, "mean_coordination": 5.27, "mean_bond_length_angstrom": 2.049, "formation_energy_ev_per_atom": -2.169, "static_dielectric_constant": 12.79, "refractive_index": 1.972, "bulk_modulus_gpa": 100.098, "shear_modulus_gpa": 37.19, "electronic_dielectric_constant": 3.745, "hse06_gap_between_levels_at_gamma_ev": 2.588, "failures": [], "structure_from_the_learned_potential": {"cubic_cell_side_angstrom": 10.786, "positions_angstrom": {"In": [[2.737, 8.339, 7.469], [2.429, 10.031, 0.106], [4.431, 1.642, 2.765], [10.633, 1.492, 2.47], [9.672, 3.358, 6.765], [8.316, 10.005, 0.489], [2.361, 9.839, 4.459], [4.966, 5.213, 8.019], [10.638, 0.553, 8.677], [4.39, 7.103, 5.135], [7.333, 3.58, 1.728], [6.807, 1.518, 7.388], [10.748, 7.631, 9.741], [6.154, 6.578, 2.44], [4.848, 9.321, 2.15], [6.904, 4.568, 5.369], [0.343, 7.002, 5.211], [1.375, 1.766, 5.685], [5.625, 0.519, 10.5], [5.903, 8.738, 8.435], [9.172, 9.203, 3.577], [3.424, 6.878, 10.415], [3.631, 0.621, 7.944], [10.64, 4.635, 10.782], [5.876, 9.993, 5.173], [8.772, 9.009, 7.196]], "O": [[7.082, 10.051, 9.541], [4.324, 4.981, 10.235], [8.449, 5.064, 6.776], [9.413, 0.896, 10.31], [9.471, 5.884, 9.127], [0.699, 8.797, 0.702], [2.977, 2.364, 6.872], [2.582, 9.135, 2.357], [0.883, 6.953, 7.306], [5.334, 3.528, 6.423], [2.083, 6.706, 1.701], [10.488, 1.42, 6.889], [4.874, 7.582, 1.005], [7.105, 1.963, 0.164], [8.19, 7.715, 2.467], [4.478, 7.252, 8.651], [0.574, 2.925, 9.915], [7.517, 5.771, 0.983], [2.862, 4.336, 1.579], [1.017, 0.57, 4.038], [10.009, 5.543, 4.261], [7.102, 10.194, 6.929], [1.381, 5.763, 9.601], [6.521, 10.344, 1.493], [10.266, 9.334, 8.538], [3.511, 2.565, 4.402], [2.986, 5.447, 7.409], [8.929, 3.509, 0.217], [0.383, 8.154, 3.347], [2.413, 7.863, 5.266], [3.197, 2.63, 10.475], [4.705, 8.826, 6.543], [1.843, 0.734, 9.377], [8.806, 8.044, 10.739], [5.145, 3.208, 1.4], [6.839, 5.067, 8.841], [5.064, 1.025, 6.106], [7.653, 7.428, 7.911], [8.669, 2.24, 3.004], [5.7, 8.206, 3.842], [2.091, 8.348, 9.497], [4.194, 9.979, 9.388], [4.126, 5.958, 3.34], [6.225, 2.09, 3.655], [4.006, 0.34, 1.113], [0.595, 4.272, 7.393], [1.682, 5.138, 3.839], [0.12, 3.66, 2.264], [2.274, 10.36, 6.631], [10.215, 6.299, 1.105], [7.888, 2.419, 5.615], [0.075, 3.172, 4.841], [4.286, 10.543, 3.852], [1.374, 1.159, 1.042], [5.276, 1.673, 8.756], [7.755, 10.774, 4.348], [9.619, 10.481, 2.071], [5.754, 6.086, 6.18], [6.887, 4.846, 3.369], [9.644, 8.498, 5.447], [8.384, 2.44, 8.488]], "Si": [[2.737, 5.516, 2.673], [7.678, 1.611, 4.127], [3.963, 3.816, 0.482], [0.19, 4.368, 3.73], [1.457, 5.485, 7.924], [1.31, 8.139, 2.041], [8.092, 5.856, 8.238], [1.717, 2.0, 10.492], [8.459, 2.238, 10.118], [8.699, 6.897, 1.126], [4.267, 2.458, 5.832]]}}, "structure_relaxed_by_dft": {"cubic_cell_side_angstrom": 10.745, "positions_angstrom": {"In": [[2.705, 8.313, 7.44], [2.406, 9.998, 0.118], [4.384, 1.653, 2.769], [10.579, 1.49, 2.45], [9.656, 3.344, 6.715], [8.299, 9.973, 0.474], [2.317, 9.774, 4.429], [4.972, 5.205, 7.994], [10.592, 0.57, 8.624], [4.354, 7.047, 5.154], [7.323, 3.587, 1.698], [6.789, 1.515, 7.374], [10.697, 7.603, 9.675], [6.123, 6.551, 2.45], [4.817, 9.292, 2.146], [6.919, 4.575, 5.356], [0.313, 6.943, 5.198], [1.398, 1.757, 5.643], [5.605, 0.535, 10.475], [5.884, 8.715, 8.424], [9.122, 9.176, 3.576], [3.4, 6.843, 10.377], [3.614, 0.621, 7.921], [10.648, 4.62, 0.035], [5.826, 9.96, 5.153], [8.729, 8.981, 7.176]], "O": [[7.087, 10.058, 9.477], [4.316, 4.952, 10.177], [8.47, 5.074, 6.753], [9.416, 0.898, 10.297], [9.472, 5.842, 9.115], [0.662, 8.755, 0.683], [2.962, 2.379, 6.878], [2.557, 9.086, 2.315], [0.837, 6.93, 7.299], [5.325, 3.543, 6.405], [2.064, 6.657, 1.688], [10.458, 1.404, 6.824], [4.832, 7.531, 1.028], [7.1, 1.957, 0.166], [8.143, 7.678, 2.471], [4.492, 7.217, 8.645], [0.584, 2.928, 9.831], [7.472, 5.744, 0.965], [2.855, 4.294, 1.57], [1.002, 0.556, 4.0], [9.919, 5.492, 4.248], [7.058, 10.15, 6.891], [1.431, 5.716, 9.554], [6.498, 10.279, 1.479], [10.231, 9.31, 8.501], [3.46, 2.579, 4.402], [3.0, 5.511, 7.315], [8.921, 3.516, 0.21], [0.372, 8.115, 3.345], [2.375, 7.811, 5.245], [3.2, 2.607, 10.412], [4.658, 8.794, 6.535], [1.838, 0.723, 9.326], [8.758, 8.009, 10.687], [5.145, 3.185, 1.39], [6.847, 4.986, 8.802], [5.031, 1.034, 6.099], [7.641, 7.397, 7.939], [8.618, 2.256, 2.986], [5.65, 8.171, 3.847], [2.077, 8.321, 9.461], [4.187, 9.942, 9.374], [4.106, 5.904, 3.348], [6.163, 2.071, 3.69], [3.981, 0.357, 1.123], [0.645, 4.244, 7.301], [1.648, 5.118, 3.826], [0.124, 3.658, 2.214], [2.242, 10.335, 6.597], [10.18, 6.287, 1.131], [7.863, 2.427, 5.605], [0.06, 3.119, 4.774], [4.236, 10.507, 3.847], [1.366, 1.165, 1.027], [5.261, 1.684, 8.734], [7.729, 10.739, 4.339], [9.579, 10.444, 2.068], [5.781, 6.093, 6.171], [6.861, 4.82, 3.357], [9.577, 8.435, 5.432], [8.401, 2.404, 8.445]], "Si": [[2.719, 5.475, 2.666], [7.637, 1.617, 4.119], [3.964, 3.788, 0.467], [0.163, 4.343, 3.696], [1.474, 5.469, 7.872], [1.274, 8.086, 2.018], [8.088, 5.821, 8.229], [1.713, 1.994, 10.426], [8.459, 2.234, 10.083], [8.655, 6.87, 1.123], [4.246, 2.478, 5.828]]}}, "run_times": ["melt and quench on the learned potential PET-MAD-S 1.6, 6 runs (98 to 101 atoms): 1,831 to 4,957 s each on 16 vCPUs (AMD EPYC, Intel Xeon).", "r²SCAN response to a field in our DFT code, 4 runs (98 atoms): 26 to 28 s each on one H100."]}